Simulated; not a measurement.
{"material": "amorphous SiO₂/largely crystalline HfO₂ with an oxide layer of 75% Ho and 25% Ce", "family": "dipole layers between amorphous silica and largely crystalline hafnia", "design": {"dopant": "Ho", "codopant": "Ce", "share": 25}, "added_cations_1e14_per_cm2": {"Ce": 1.81, "Ho": 5.44}, "method": "Learned potentials made this structure. NEP89 quenched the two films, and PET-MAD relaxed them, and then, with every mass set to 25 u, melted the middle of the stack at 5000 K, held it at 3200 K for 4.5 ps, cooled it to 1400 K in 9 ps and then to 100 K, and relaxed it. r²SCAN in our DFT code at 500 eV (PAW, Γ point, dipole correction) then relaxed it for up to 12 steps, towards 0.12 eV/Å. Atoms tagged 0 stayed where the potentials put them, and those tagged 2 moved as one body. The undoped stacks' and crystalline oxides' values were calculated beforehand in our DFT code, with the same PAW files. A threshold shift is the vacuum step of a blank, which is the same stack with a layer of HfO₂, less this stack's. The learned potential is poor for open 4f shells, so it melted Y in place of Ho, and only the DFT relaxation tells the two apart. There Ho is trivalent, with its 4f electrons held in the core, so their levels are left out of the gap.", "check_against_measurements": "This method missed its check: for six elements, differences between mean shifts were 0.32 V off, where 0.25 was allowed and predicting no change gives 0.44. That supports a large change's direction, and not its size. The other quantities are unchecked. No measured shift was compared for Ce. No measured shift was compared for Ho.", "limits": "There is no silicon channel, gate metal or fixed charge, and the layer was put at the interface by hand. The potentials have no explicit long-range electrostatics. PET-MAD's energies favour large dipoles more than r²SCAN's do, so it probably exaggerates differences between layers. The slab's free faces can set its gap. The melt's height is fixed by an assumed volume for each oxide, which the added thickness mostly repeats.", "note": "This is one small glass. Its step scatters from glass to glass by 0.6 to 1.2 V, depending on the layer, so only the mean of many is a prediction. A state's shares are as our DFT code divides it among the atoms, and another division would give other shares.", "caution": "Some of these results are doubtful; see the notes after them.", "zero_of_the_shifts": "The blank only adds HfO₂ to HfO₂, which should shift nothing, yet its vacuum step lies 0.26 ± 0.05 V from that of the stack with no layer, for an unknown cause. So the zero of these shifts is unsure by about that much, and those from the blank were mostly more negative than the measured ones.", "threshold_shift_of_all_cells_V": {"mean": -0.411, "standard_error": 0.067, "cells": 126, "mean_from_the_stack_with_no_layer": -0.133}, "r2SCAN": {"vacuum_step_hafnia_less_silica_eV": -1.352, "slab_gap_eV": 2.003, "highest_filled_state_shares": {"Si": 0.0, "O": 0.95, "Hf": 0.04, "Ce": 0.0, "Ho": 0.0}, "lowest_empty_state_shares": {"Si": 0.0, "O": 0.05, "Hf": 0.0, "Ce": 0.95, "Ho": 0.0}, "threshold_shift_V": -0.044, "largest_force_left_eV_per_angstrom": 0.109, "dopants": {"Ce": {"effective_coordination_number": 4.93, "oxygen_bond_angstrom": 2.188, "share_of_its_oxygens_on_Si": 0.2, "share_of_its_oxygens_on_Hf": 0.6}, "Ho": {"effective_coordination_number": 5.32, "oxygen_bond_angstrom": 2.242, "share_of_its_oxygens_on_Si": 0.21, "share_of_its_oxygens_on_Hf": 0.72}}, "Si_O_Si_bridges": 43, "oxygens_on_one_Si": 10, "O_O_bonds": 0}, "structure_from_the_learned_potentials": {"cell_angstrom": [10.5, 10.5, 29.0], "elements": "Si O O Si O O O O O O O O O O Si O O O O Si O Si O Si O O O Si O O Si O Si Si O O O O O Si O O Si Si Si Si Si O O O O O O Si Si O O O Si Si Si Si O O O O O O Si Si O O O O Hf O O Hf Hf O O Hf O O O O O Hf Hf O O Hf Hf O O Hf O O O O O Hf O O O Hf Hf Hf O O Hf O O O Hf O O O O O O O O Hf O Hf Hf Hf Hf O O O O O O O O Hf Hf Hf Hf O O O O Ce Ho Ho O O O O O O O Ho Ho O Ho O O Ho O O Ce", "tags": "100111110011010010000000101011011001100100010100000110010011110011111001221221222221111112221121211121212221121212221122112211212111221212221111111111111111111111111", "positions_angstrom": [[5.718, 5.543, 9.803], [6.033, 1.217, 6.19], [3.886, 8.082, 8.506], [2.375, 6.071, 12.819], [6.329, 1.788, 17.979], [1.213, 6.179, 11.725], [10.25, 0.878, 9.329], [5.298, 4.128, 10.553], [4.447, 2.524, 7.917], [1.002, 2.716, 5.153], [1.803, 1.402, 12.913], [5.394, 3.402, 13.268], [8.086, 0.843, 7.876], [1.445, 7.745, 9.617], [3.244, 1.565, 8.446], [6.092, 9.52, 7.722], [0.765, 2.786, 10.978], [9.304, 9.105, 7.925], [6.905, 5.936, 5.919], [1.547, 9.244, 5.757], [5.449, 5.414, 8.169], [9.769, 4.477, 8.386], [0.288, 3.91, 7.286], [2.596, 6.413, 5.88], [6.772, 0.314, 12.07], [10.462, 9.365, 5.478], [8.275, 9.946, 10.169], [6.982, 0.121, 6.892], [3.38, 4.905, 12.306], [3.633, 2.53, 11.829], [2.14, 1.703, 5.768], [8.533, 5.409, 13.371], [4.85, 7.039, 12.141], [4.805, 9.402, 8.693], [7.857, 9.764, 5.824], [9.187, 3.289, 9.299], [4.712, 6.613, 10.573], [8.753, 5.523, 7.696], [1.642, 5.239, 5.282], [2.134, 2.001, 11.418], [5.622, 3.816, 6.017], [9.032, 7.354, 5.861], [8.516, 5.862, 6.132], [8.309, 0.244, 11.585], [4.952, 2.414, 6.366], [9.054, 9.892, 14.228], [9.152, 8.893, 6.29], [4.192, 6.049, 5.861], [2.104, 0.169, 5.216], [2.278, 7.878, 5.175], [9.487, 4.816, 5.271], [2.618, 1.505, 9.936], [9.635, 7.38, 10.87], [5.515, 5.344, 6.533], [2.284, 7.912, 8.257], [5.238, 9.68, 10.209], [2.138, 6.531, 7.435], [2.01, 1.713, 7.404], [9.036, 10.419, 8.821], [0.479, 6.66, 10.364], [9.938, 2.212, 10.242], [4.549, 3.865, 11.953], [3.814, 0.082, 8.284], [1.738, 9.137, 7.361], [0.156, 5.397, 9.417], [8.895, 1.738, 11.394], [7.186, 5.974, 10.305], [4.329, 10.318, 12.705], [5.504, 9.842, 11.783], [0.465, 4.179, 5.696], [3.65, 2.209, 5.419], [5.913, 8.305, 12.227], [7.294, 10.121, 23.78], [2.046, 3.11, 23.798], [10.025, 10.095, 18.304], [2.046, 10.114, 23.786], [4.49, 6.606, 23.847], [2.231, 8.305, 19.569], [5.919, 3.11, 22.306], [9.734, 3.113, 23.844], [7.294, 3.117, 23.774], [0.674, 10.115, 22.314], [9.735, 6.617, 23.838], [8.689, 3.016, 19.677], [6.344, 10.065, 16.173], [5.18, 2.008, 15.843], [3.581, 4.677, 18.384], [4.921, 3.311, 17.517], [10.073, 6.617, 18.29], [2.046, 6.617, 23.796], [4.49, 3.104, 23.842], [0.676, 3.116, 22.323], [2.18, 5.01, 19.794], [8.88, 4.852, 17.79], [10.059, 4.864, 22.028], [7.234, 8.212, 16.276], [2.082, 8.362, 21.834], [0.928, 10.101, 20.154], [8.702, 10.308, 19.7], [3.296, 9.952, 19.082], [7.33, 8.364, 21.829], [7.513, 4.786, 19.639], [10.057, 8.366, 22.022], [6.087, 6.506, 20.182], [2.085, 4.867, 21.841], [8.588, 8.365, 23.411], [3.338, 1.357, 23.419], [7.27, 1.388, 19.74], [0.863, 6.597, 20.121], [7.332, 4.872, 21.825], [2.236, 1.172, 19.634], [4.489, 10.107, 23.844], [0.008, 6.474, 16.308], [9.735, 10.115, 23.837], [8.585, 1.365, 23.408], [7.329, 1.365, 21.822], [0.672, 8.4, 18.263], [3.439, 6.678, 20.105], [10.058, 1.368, 22.024], [4.802, 1.358, 22.023], [0.989, 5.026, 18.161], [8.194, 8.545, 14.502], [4.808, 4.861, 22.031], [3.338, 8.356, 23.42], [6.169, 3.134, 20.238], [4.799, 6.433, 18.592], [8.586, 4.864, 23.411], [6.04, 4.8, 14.718], [5.92, 10.11, 22.312], [4.46, 4.688, 15.912], [6.135, 4.853, 18.146], [3.402, 7.373, 12.778], [2.082, 1.369, 21.834], [4.806, 8.358, 22.029], [2.901, 0.669, 15.589], [7.296, 6.616, 23.79], [0.931, 1.103, 18.051], [0.676, 6.615, 22.319], [5.925, 6.611, 22.317], [3.341, 4.858, 23.424], [7.26, 1.487, 16.068], [8.873, 1.139, 17.345], [1.313, 3.084, 20.043], [5.919, 7.962, 17.859], [3.627, 1.966, 18.344], [8.046, 6.89, 12.131], [0.939, 1.282, 15.014], [4.353, 0.137, 17.18], [0.111, 3.233, 15.919], [9.23, 9.862, 12.587], [10.411, 9.954, 15.085], [7.064, 6.308, 15.645], [6.116, 10.252, 20.172], [8.62, 6.535, 19.692], [8.682, 8.444, 17.643], [9.222, 5.011, 15.411], [2.197, 5.836, 16.368], [1.843, 5.773, 14.277], [7.332, 8.422, 19.636], [3.125, 7.362, 17.688], [8.3, 0.808, 14.518], [4.08, 1.494, 13.893], [5.75, 6.0, 13.019], [7.393, 3.505, 15.513], [10.176, 3.067, 18.075]]}, "structure_after_r2SCAN": {"cell_angstrom": [10.5, 10.5, 29.0], "elements": "Si O O Si O O O O O O O O O O Si O O O O Si O Si O Si O O O Si O O Si O Si Si O O O O O Si O O Si Si Si Si Si O O O O O O Si Si O O O Si Si Si Si O O O O O O Si Si O O O O Hf O O Hf Hf O O Hf O O O O O Hf Hf O O Hf Hf O O Hf O O O O O Hf O O O Hf Hf Hf O O Hf O O O Hf O O O O O O O O Hf O Hf Hf Hf Hf O O O O O O O O Hf Hf Hf Hf O O O O Ce Ho Ho O O O O O O O Ho Ho O Ho O O Ho O O Ce", "tags": "100111110011010010000000101011011001100100010100000110010011110011111001221221222221111112221121211121212221121212221122112211212111221212221111111111111111111111111", "positions_angstrom": [[5.736, 5.47, 9.769], [6.033, 1.217, 6.19], [3.886, 8.082, 8.506], [2.399, 6.009, 12.691], [6.13, 1.474, 17.721], [1.207, 6.187, 11.659], [10.245, 0.904, 9.31], [5.286, 4.029, 10.443], [4.447, 2.524, 7.917], [1.002, 2.716, 5.153], [1.73, 1.267, 12.846], [5.376, 3.274, 13.113], [8.086, 0.843, 7.876], [1.422, 7.772, 9.6], [3.244, 1.565, 8.446], [6.092, 9.52, 7.722], [0.718, 2.797, 10.963], [9.304, 9.105, 7.925], [6.905, 5.936, 5.919], [1.547, 9.244, 5.757], [5.449, 5.414, 8.169], [9.769, 4.477, 8.386], [0.288, 3.91, 7.286], [2.596, 6.413, 5.88], [6.895, 0.133, 12.133], [10.462, 9.365, 5.478], [8.349, 9.909, 10.18], [6.982, 0.121, 6.892], [3.435, 4.924, 12.084], [3.498, 2.529, 11.821], [2.14, 1.703, 5.768], [8.526, 5.16, 13.172], [4.861, 6.949, 12.092], [4.805, 9.402, 8.693], [7.857, 9.764, 5.824], [9.145, 3.307, 9.295], [4.772, 6.577, 10.513], [8.753, 5.523, 7.696], [1.642, 5.239, 5.282], [2.04, 1.942, 11.383], [5.622, 3.816, 6.017], [9.032, 7.354, 5.861], [8.516, 5.862, 6.132], [8.417, 0.182, 11.604], [4.952, 2.414, 6.366], [9.104, 9.76, 14.18], [9.152, 8.893, 6.29], [4.192, 6.049, 5.861], [2.104, 0.169, 5.216], [2.278, 7.878, 5.175], [9.487, 4.816, 5.271], [2.573, 1.482, 9.913], [9.604, 7.366, 10.836], [5.515, 5.344, 6.533], [2.284, 7.912, 8.257], [5.306, 9.657, 10.194], [2.138, 6.531, 7.435], [2.01, 1.713, 7.404], [9.045, 10.419, 8.814], [0.458, 6.678, 10.321], [9.891, 2.221, 10.226], [4.523, 3.782, 11.831], [3.814, 0.082, 8.284], [1.738, 9.137, 7.361], [0.166, 5.393, 9.399], [8.868, 1.719, 11.382], [7.218, 5.836, 10.258], [4.391, 10.279, 12.642], [5.584, 9.755, 11.77], [0.465, 4.179, 5.696], [3.65, 2.209, 5.419], [5.923, 8.207, 12.209], [7.203, 9.936, 23.434], [1.955, 2.924, 23.451], [9.938, 9.882, 17.923], [1.955, 9.929, 23.439], [4.398, 6.421, 23.5], [2.142, 8.122, 19.234], [5.827, 2.925, 21.96], [9.642, 2.928, 23.497], [7.202, 2.932, 23.427], [0.582, 9.93, 21.967], [9.644, 6.432, 23.491], [8.604, 2.87, 19.451], [6.26, 9.918, 15.839], [5.106, 1.927, 15.618], [3.49, 4.506, 18.101], [4.84, 3.125, 17.34], [9.982, 6.435, 17.982], [1.954, 6.432, 23.45], [4.398, 2.919, 23.495], [0.584, 2.931, 21.976], [2.088, 4.838, 19.485], [8.793, 4.658, 17.525], [9.967, 4.679, 21.682], [7.118, 8.045, 15.976], [1.991, 8.177, 21.488], [0.824, 9.914, 19.796], [8.646, 10.052, 19.375], [3.206, 9.776, 18.782], [7.239, 8.179, 21.482], [7.433, 4.623, 19.322], [9.966, 8.181, 21.676], [5.997, 6.342, 19.846], [1.994, 4.682, 21.494], [8.497, 8.18, 23.064], [3.247, 1.172, 23.073], [7.263, 1.168, 19.384], [0.771, 6.421, 19.795], [7.241, 4.687, 21.478], [2.115, 0.976, 19.306], [4.398, 9.922, 23.498], [-0.058, 6.259, 16.021], [9.644, 9.93, 23.49], [8.494, 1.18, 23.062], [7.238, 1.18, 21.476], [0.572, 8.204, 17.938], [3.35, 6.499, 19.798], [9.966, 1.183, 21.678], [4.711, 1.173, 21.676], [0.89, 4.834, 17.878], [8.207, 8.417, 14.268], [4.716, 4.676, 21.685], [3.246, 8.171, 23.073], [6.056, 2.952, 19.85], [4.714, 6.263, 18.28], [8.494, 4.679, 23.065], [5.997, 4.62, 14.579], [5.828, 9.925, 21.965], [4.38, 4.557, 15.712], [6.066, 4.704, 17.823], [3.42, 7.315, 12.735], [1.991, 1.184, 21.488], [4.714, 8.173, 21.682], [2.882, 0.499, 15.447], [7.204, 6.431, 23.444], [0.817, 0.92, 17.67], [0.585, 6.43, 21.973], [5.833, 6.426, 21.97], [3.25, 4.673, 23.078], [7.156, 1.337, 15.848], [8.641, 1.067, 17.276], [1.198, 2.892, 19.714], [5.795, 7.827, 17.546], [3.498, 1.804, 18.082], [8.039, 6.738, 12.067], [0.922, 1.081, 14.98], [4.365, -0.018, 16.993], [0.085, 3.035, 15.699], [9.467, 9.891, 12.575], [10.308, 9.778, 15.282], [7.079, 6.135, 15.402], [6.052, 10.068, 19.821], [8.523, 6.379, 19.378], [8.556, 8.261, 17.325], [9.188, 4.757, 15.177], [2.133, 5.612, 16.163], [1.882, 5.549, 14.102], [7.243, 8.244, 19.307], [3.013, 7.18, 17.408], [8.375, 0.688, 14.438], [3.967, 1.421, 13.775], [5.754, 5.887, 12.94], [7.369, 3.33, 15.339], [10.082, 2.888, 17.849]]}, "notes_on_the_results": {"known_limit": "Where our DFT code holds a lanthanide's 4f shell in the core, it uses pslibrary's PAW files with an added f projector. That projector was set by agreement with VASP, so a repeat in VASP isn't wholly independent. "}, "run_times": ["melt and quench of 2 cells with the learned potential PET-MAD, 64 runs (165 atoms): 2,097 to 5,542 s each on 4 vCPUs (AMD EPYC, Intel Xeon).", "r²SCAN relaxation in our DFT code, 128 runs (165 atoms): 341 to 6,477 s each on 16 vCPUs (AMD EPYC, Intel Xeon).", "HSE06 single point in our DFT code, 4 runs (165 atoms): 601 to 777 s each on 16 vCPUs (AMD EPYC)."]}